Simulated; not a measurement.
{"formula": "Sr2TcO4", "space_group": "I4/mmm", "property": "quasiparticle band gap", "method": {"name": "G₀W₀ from r²SCAN, without phonons or spin–orbit coupling, but for the values that name the coupling", "program": "VASP 6.6.1", "known_error": "We have no test on such magnets, and in our tests on 16 magnetic insulators of 3d metals, G₀W₀ from r²SCAN missed the measured gap, mostly an optical one, by 0.35 eV on average and by 1.1 at worst, and was usually too narrow."}, "notes": ["Whether the gap is direct is judged in the zone of the magnetic cell, which is twice as large as the crystal's primitive cell and folds its bands.", "VASP gives the quasiparticle levels, in the ground state's magnetic order, and our own scripts extrapolate them in k-points and basis and interpolate them between k-points.", "The remaining notes are on the crystal's structure and ground state.", "r²SCAN can choose the wrong magnetic order, or give one to a crystal that really has none."], "structure": {"cell": {"a": 3.925, "c": 12.677}, "sites": [["Sr", "4e", 0, 0, 0.3538], ["Tc", "2a", 0, 0, 0], ["O", "4c", 0, 0.5, 0], ["O", "4e", 0, 0, 0.1619]], "relaxed_in": "r²SCAN", "starting_structure": "a calculated one from the Materials Project"}, "values": {"band_gap_eV": 2.14, "gap_type": "indirect", "least_direct_gap_eV": 2.55, "numerical_error_eV": 0.17, "band_gap_with_spin_orbit_eV": 2.12, "band_gap_in_r²SCAN_eV": 1.5, "quasiparticle_weight_at_valence_top": 0.73, "quasiparticle_weight_at_conduction_bottom": 0.72}, "ground_state": {"method": "r²SCAN", "program": "our DFT code", "energy_above_hull_meV_per_atom": 0, "band_gap_eV": 1.48, "magnetic_order": "antiferromagnetic"}, "notes_on_the_results": {"notes": ["By their charge within the atoms' spheres, at the nearest k-points that were calculated, the states at the top are 54% Tc d and 34% O p, and those at the bottom 58% Tc d and 11% O p. In these runs r²SCAN's own gap is 1.50 eV. The electrons' permittivity ε∞, in the RPA on r²SCAN's orbitals, is 5.4 on the finest mesh, and 6.0 on the one before. The quasiparticles' weights Z are 0.73 at the top and 0.72 at the bottom.", "Convergence: meshes of 4, 8 and 27 k-points, with the screening and the empty bands cut off at 100 eV, put the two edge states 2.10 eV apart. Extrapolating the mesh changes that by −0.01 eV, and extrapolating the basis by +0.05 eV. These steps are numerical, and only their sum is G₀W₀'s gap. The basis's effect was found by G₀W₀ from r²SCAN+U on a coarse mesh, in the chemical cell with parallel spins, with cutoffs of up to 400 eV, and carried to these states by a fit on their orbitals. The gap's numerical error is about ±0.17 eV, mostly from the basis.", "With spin–orbit coupling and the spins along c, the gap is 2.12 eV. The shifts are those of like states in self-consistent r²SCAN+U, at the edges' k-points and others near them in energy. That run has a U of 4 eV, starts from the collinear filling of the d orbitals, and tries no other."]}, "run_times": {"this_property": ["Our DFT code, r²SCAN single point with band energies (14 atoms, 200 k-points, bands at 7 k-points, spin-polarised): 23 s on 16 vCPUs (Intel Xeon)."]}}